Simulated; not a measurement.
{"material": "β-Al₀.₇₅In₀.₅Ga₀.₇₅O₃/β-Al₁.₅In₀.₂₅Ga₀.₂₅O₃ on β-Ga₂O₃(−201)", "family": "junctions of β-Ga₂O₃'s alloys", "design": {"substrate": "beta-Ga2O3", "face": "-201", "first": "beta-Al0.75In0.5Ga0.75O3", "second": "beta-Al1.5In0.25Ga0.25O3"}, "junction": "β-Al₀.₇₅In₀.₅Ga₀.₇₅O₃/β-Al₁.₅In₀.₂₅Ga₀.₂₅O₃ on β-Ga₂O₃(−201)", "structure": "β-gallia", "substrate": "β-Ga₂O₃", "face": "(−201)", "method": {"program": "dft", "version": "0.2.0 for most permittivities and relaxations of superlattices", "settings": "PAW at 520 eV. Each layer is relaxed in r²SCAN as a strained bulk crystal. Its band edges are those of a dielectric-dependent hybrid, which is PBE0 with its share of exact exchange set once to the inverse of the layer's electronic permittivity in r²SCAN. r²SCAN adds the shifts from a finer k-mesh and from spin–orbit coupling. The potentials at the atoms of an r²SCAN superlattice line up the two layers, whose middles are held while the interfaces relax, and the barriers are the mean of its two interfaces'."}, "check_against_measurements": {"summary": "The barrier for electrons was compared with 10 measured junctions of β-(Al,Ga)₂O₃ on β-Ga₂O₃ (Bhuiyan et al., 2020, 2021 and 2023; Wakabayashi et al., 2018), each a valence offset from photoemission plus measured gaps, with up to 52% Al, which was rounded to eighths. Its mean error was 0.07 eV in a value and 0.12 eV in a change between two junctions, but nine of the ten come from one laboratory and are uncertain by 0.15 to 0.2 eV, and four are on (100), which isn't offered here since its calculated value depends by up to 0.2 eV on where the alloy's cell is cut. The barrier for holes, on which the type of alignment rests, failed its check, and the face's effect, alloys with In or more Al, other substrates and the gaps are unchecked.", "properties": {"barrier for electrons": {"bar": "met", "least_change_taken_as_resolved": "0.2 eV"}}, "failed": {"barrier for holes": "an error in a change of 0.133 eV, against a bar of 0.06 and 0.125 for predicting no change"}}, "warnings": "An alloy is one small ordered cell, the interfaces are undoped, and the atoms don't vibrate. Whether a layer could be grown, or would relax its strain, separate or take another structure, is untested.", "definitions": "The barrier for electrons is the second layer's conduction edge less the first's, and that for holes is the first's valence edge less the second's. Of the four methods, the last is the result, and the only one that the check against measurements speaks of. The substrate only sets the lattice in the plane. Strain is positive under tension, against a lattice that in an alloy is interpolated linearly between calculated ones.", "barriers_from_the_first_layer_into_the_second_eV": {"r²SCAN": {"electrons": 0.705, "holes": 0.275}, "HSE06": {"electrons": 0.682, "holes": 0.297}, "dielectric-dependent hybrid": {"electrons": 0.792, "holes": 0.493}, "that hybrid with spin–orbit coupling": {"electrons": 0.792, "holes": 0.492}}, "calculated_alignment": "straddling (type I)", "layers": [{"material": "β-Al₀.₇₅In₀.₅Ga₀.₇₅O₃", "is_an_ordered_model_of_an_alloy": true, "strains_along_the_cell_vectors_in_the_plane_percent": [-2.07, -1.46], "principal_strains_in_the_plane_percent": [-2.07, -1.46], "strain_along_the_growth_percent": 1.88, "mean_bonds_A": {"In–O": 2.128, "Al–O": 1.963, "Al–O in tetrahedra": 1.797, "Ga–O in tetrahedra": 1.835}, "electronic_permittivity_r2scan": 3.53, "share_of_exact_exchange": 0.283, "orbitals_of_the_edges_r2scan": {"valence": {"O 2p": 0.971, "Al 3p": 0.011}, "conduction": {"O 2s": 0.271, "O 2p": 0.115, "In 5s": 0.23, "In 5p": 0.02, "Al 3s": 0.089, "Al 3p": 0.005, "Ga 4s": 0.263, "Ga 4p": 0.007}}, "gap_eV": {"r²SCAN": 2.822, "HSE06": 3.907, "dielectric-dependent hybrid": 4.968, "that hybrid with spin–orbit coupling": 4.969}, "structure_before_relaxing_A": {"symbols": ["O", "O", "O", "O", "O", "O", "O", "O", "O", "O", "O", "O", "In", "Al", "In", "Al", "Al", "Ga", "Ga", "Ga"], "cell": [[14.736743, 0.0, 0.0], [0.0, 3.039, 0.0], [3.493066, 0.0, 4.76209]], "positions": [[3.307452, 0.0, 1.033373], [10.675824, 1.5195, 1.033373], [13.073655, 0.0, 1.04766], [5.705284, 1.5195, 1.04766], [8.235087, 0.0, 1.261954], [15.603459, 1.5195, 1.261954], [9.994722, 0.0, 3.500136], [2.626351, 1.5195, 3.500136], [5.156154, 0.0, 3.71443], [12.524526, 1.5195, 3.71443], [14.922358, 0.0, 3.728716], [7.553986, 1.5195, 3.728716], [5.031451, 0.0, 0.028573], [12.399823, 1.5195, 0.028573], [13.198358, 0.0, 4.733517], [5.829987, 1.5195, 4.733517], [14.755267, 0.0, 1.833405], [7.386895, 1.5195, 1.833405], [3.474543, 0.0, 2.928685], [10.842914, 1.5195, 2.928685]]}, "structure_after_relaxing_A": {"symbols": ["O", "O", "O", "O", "O", "O", "O", "O", "O", "O", "O", "O", "In", "Al", "In", "Al", "Al", "Ga", "Ga", "Ga"], "cell": [[14.736743, 0.0, 0.0], [0.0, 3.039, 0.0], [3.438924, 0.0, 4.799761]], "positions": [[3.089335, 0.0, 1.100746], [10.900705, 1.5195, 0.989196], [13.217814, 0.0, 0.923237], [5.623313, 1.5195, 1.286931], [8.135733, 0.0, 1.349342], [15.516596, 1.5195, 1.304509], [10.026063, 0.0, 3.420957], [2.610803, 1.5195, 3.532904], [5.0115, -0.0, 3.914418], [12.531622, 1.5195, 3.52075], [15.066749, -0.0, 3.648395], [7.290497, 1.5195, 3.801365], [4.980362, 0.0, 0.026144], [12.569222, 1.5195, -0.038814], [13.206, 0.0, 4.752281], [5.606332, 1.5195, 4.8824], [14.766999, -0.0, 1.838997], [7.291185, 1.5195, 1.963509], [3.436348, -0.0, 2.952761], [10.879495, 1.5195, 2.827583]]}}, {"material": "β-Al₁.₅In₀.₂₅Ga₀.₂₅O₃", "is_an_ordered_model_of_an_alloy": true, "strains_along_the_cell_vectors_in_the_plane_percent": [1.06, 1.67], "principal_strains_in_the_plane_percent": [1.06, 1.67], "strain_along_the_growth_percent": -0.96, "mean_bonds_A": {"In–O": 2.138, "Al–O": 1.962, "Al–O in tetrahedra": 1.785, "Ga–O in tetrahedra": 1.833}, "electronic_permittivity_r2scan": 3.22, "share_of_exact_exchange": 0.311, "orbitals_of_the_edges_r2scan": {"valence": {"O 2p": 0.978, "Al 3p": 0.014}, "conduction": {"O 2s": 0.277, "O 2p": 0.114, "In 5s": 0.217, "Al 3s": 0.205, "Al 3p": 0.02, "Ga 4s": 0.161}}, "gap_eV": {"r²SCAN": 3.802, "HSE06": 4.886, "dielectric-dependent hybrid": 6.253, "that hybrid with spin–orbit coupling": 6.254}, "structure_before_relaxing_A": {"symbols": ["O", "O", "O", "O", "O", "O", "O", "O", "O", "O", "O", "O", "In", "Al", "Al", "Al", "Al", "Ga", "Al", "Al"], "cell": [[14.736743, 0.0, 0.0], [0.0, 3.039, 0.0], [3.350429, 0.0, 4.577417]], "positions": [[3.2765, 0.0, 0.9933], [10.644872, 1.5195, 0.9933], [13.042275, 0.0, 1.007032], [5.673904, 1.5195, 1.007032], [8.197289, 0.0, 1.213016], [15.56566, 1.5195, 1.213016], [9.889884, 0.0, 3.364402], [2.521513, 1.5195, 3.364402], [5.044898, 0.0, 3.570385], [12.413269, 1.5195, 3.570385], [14.810673, 0.0, 3.584118], [7.442301, 1.5195, 3.584118], [5.030595, 0.0, 0.027465], [12.398967, 1.5195, 0.027465], [13.056577, 0.0, 4.549953], [5.688206, 1.5195, 4.549953], [14.700352, 0.0, 1.762306], [7.33198, 1.5195, 1.762306], [3.386821, 0.0, 2.815112], [10.755193, 1.5195, 2.815112]]}, "structure_after_relaxing_A": {"symbols": ["O", "O", "O", "O", "O", "O", "O", "O", "O", "O", "O", "O", "In", "Al", "Al", "Al", "Al", "Ga", "Al", "Al"], "cell": [[14.736743, 0.0, 0.0], [0.0, 3.039, 0.0], [3.440935, 0.0, 4.570713]], "positions": [[3.084314, -0.0, 1.064401], [10.788732, 1.5195, 0.976415], [13.104851, 0.0, 0.944499], [5.784194, 1.5195, 1.119047], [8.404856, 0.0, 1.213363], [15.464205, 1.5195, 1.242349], [10.227265, 0.0, 3.27485], [2.532808, 1.5195, 3.361955], [4.88641, -0.0, 3.668594], [12.555547, 1.5195, 3.623515], [14.881573, 0.0, 3.546392], [7.290016, 1.5195, 3.538055], [5.007971, -0.0, -0.038452], [12.420616, 1.5195, -0.009741], [13.264248, 0.0, 4.544385], [5.58575, 1.5195, 4.584076], [14.69532, -0.0, 1.741834], [7.486355, 1.5195, 1.688648], [3.307536, -0.0, 2.854446], [11.004213, 1.5195, 2.7685]]}}], "superlattice": {"thicknesses_A": {"β-Al₀.₇₅In₀.₅Ga₀.₇₅O₃": 14.4, "β-Al₁.₅In₀.₂₅Ga₀.₂₅O₃": 13.7}, "atoms_held": [1, 4, 7, 10, 13, 16, 19, 22, 25, 28, 31, 34, 37, 40, 43, 46, 49, 52, 55, 58, 61, 64, 67, 70, 73, 76, 79, 82, 85, 88, 91, 94, 97, 100, 103, 106, 109, 112, 115, 118], "structure_before_relaxing_A": {"symbols": ["O", "O", "O", "O", "O", "O", "O", "O", "O", "O", "O", "O", "O", "O", "O", "O", "O", "O", "O", "O", "O", "O", "O", "O", "O", "O", "O", "O", "O", "O", "O", "O", "O", "O", "O", "O", "In", "In", "In", "Al", "Al", "Al", "In", "In", "In", "Al", "Al", "Al", "Al", "Al", "Al", "Ga", "Ga", "Ga", "Ga", "Ga", "Ga", "Ga", "Ga", "Ga", "O", "O", "O", "O", "O", "O", "O", "O", "O", "O", "O", "O", "O", "O", "O", "O", "O", "O", "O", "O", "O", "O", "O", "O", "O", "O", "O", "O", "O", "O", "O", "O", "O", "O", "O", "O", "In", "In", "In", "Al", "Al", "Al", "Al", "Al", "Al", "Al", "Al", "Al", "Al", "Al", "Al", "Ga", "Ga", "Ga", "Al", "Al", "Al", "Al", "Al", "Al"], "cell": [[14.736743, 0.0, 0.0], [0.0, 3.039, 0.0], [5.902834, 0.0, 28.111422]], "positions": [[3.089335, 0.0, 1.100746], [6.528259, 0.0, 5.900507], [9.967183, 0.0, 10.700268], [10.900705, 1.5195, 0.989196], [14.339629, 1.5195, 5.788957], [3.04181, 1.5195, 10.588718], [13.217814, 0.0, 0.923237], [1.919995, 0.0, 5.722998], [5.358919, 0.0, 10.522759], [5.623313, 1.5195, 1.286931], [9.062237, 1.5195, 6.086692], [12.501161, 1.5195, 10.886453], [8.135733, 0.0, 1.349342], [11.574657, 0.0, 6.149103], [15.013581, 0.0, 10.948864], [0.779853, 1.5195, 1.304509], [4.218777, 1.5195, 6.10427], [7.657701, 1.5195, 10.904031], [10.026063, 0.0, 3.420957], [13.464987, 0.0, 8.220718], [16.903911, 0.0, 13.020479], [2.610803, 1.5195, 3.532904], [6.049727, 1.5195, 8.332665], [9.488651, 1.5195, 13.132426], [5.0115, 0.0, 3.914418], [8.450424, 0.0, 8.714179], [11.889348, 0.0, 13.51394], [12.531622, 1.5195, 3.52075], [15.970546, 1.5195, 8.320511], [4.672727, 1.5195, 13.120272], [15.066749, 0.0, 3.648395], [3.76893, 0.0, 8.448156], [7.207854, 0.0, 13.247917], [7.290497, 1.5195, 3.801365], [10.729421, 1.5195, 8.601126], [14.168345, 1.5195, 13.400887], [4.980362, 0.0, 0.026144], [8.419286, 0.0, 4.825905], [11.85821, 0.0, 9.625666], [18.472056, 1.5195, 28.072608], [1.271403, 1.5195, 4.760947], [4.710327, 1.5195, 9.560708], [13.206, 0.0, 4.752281], [16.644924, 0.0, 9.552042], [5.347105, 0.0, 14.351803], [5.606332, 1.5195, 4.8824], [9.045256, 1.5195, 9.682161], [12.48418, 1.5195, 14.481922], [14.766999, 0.0, 1.838997], [3.46918, 0.0, 6.638758], [6.908104, 0.0, 11.438519], [7.291185, 1.5195, 1.963509], [10.730109, 1.5195, 6.76327], [14.169033, 1.5195, 11.563031], [3.436348, 0.0, 2.952761], [6.875272, 0.0, 7.752522], [10.314196, 0.0, 12.552283], [10.879495, 1.5195, 2.827583], [14.318419, 1.5195, 7.627344], [3.0206, 1.5195, 12.427105], [13.401086, 0.0, 15.463684], [16.842021, 0.0, 20.034397], [5.546213, 0.0, 24.60511], [6.368761, 1.5195, 15.375698], [9.809696, 1.5195, 19.946411], [13.250631, 1.5195, 24.517124], [8.68488, 0.0, 15.343782], [12.125815, 0.0, 19.914495], [15.56675, 0.0, 24.485208], [16.100966, 1.5195, 15.51833], [4.805158, 1.5195, 20.089043], [8.246093, 1.5195, 24.659756], [3.984885, 0.0, 15.612646], [7.42582, 0.0, 20.183359], [10.866755, 0.0, 24.754072], [11.044234, 1.5195, 15.641632], [14.485169, 1.5195, 20.212345], [17.926104, 1.5195, 24.783058], [5.807294, 0.0, 17.674133], [9.248229, 0.0, 22.244846], [12.689164, 0.0, 26.815559], [12.84958, 1.5195, 17.761238], [16.290515, 1.5195, 22.331951], [19.73145, 1.5195, 26.902664], [15.203182, 0.0, 18.067877], [18.644117, 0.0, 22.63859], [7.348309, 0.0, 27.209303], [8.135576, 1.5195, 18.022798], [11.576511, 1.5195, 22.593511], [15.017446, 1.5195, 27.164224], [10.461602, 0.0, 17.945675], [13.902537, 0.0, 22.516388], [17.343472, 0.0, 27.087101], [17.606788, 1.5195, 17.937338], [6.31098, 1.5195, 22.508051], [9.751915, 1.5195, 27.078764], [15.324743, 0.0, 14.360831], [4.028935, 0.0, 18.931544], [7.46987, 0.0, 23.502257], [8.000645, 1.5195, 14.389542], [11.44158, 1.5195, 18.960255], [14.882515, 1.5195, 23.530968], [8.844277, 0.0, 18.943668], [12.285212, 0.0, 23.514381], [15.726147, 0.0, 28.085094], [15.902522, 1.5195, 18.983359], [19.343457, 1.5195, 23.554072], [2.144815, 1.5195, 0.013363], [10.275349, 0.0, 16.141117], [13.716284, 0.0, 20.71183], [17.157219, 0.0, 25.282543], [17.803127, 1.5195, 16.087931], [6.507319, 1.5195, 20.658644], [9.948254, 1.5195, 25.229357], [13.624308, 0.0, 17.253729], [17.065243, 0.0, 21.824442], [5.769435, 0.0, 26.395155], [6.584242, 1.5195, 17.167783], [10.025177, 1.5195, 21.738496], [13.466112, 1.5195, 26.309209]]}, "structure_after_relaxing_A": {"symbols": ["O", "O", "O", "O", "O", "O", "O", "O", "O", "O", "O", "O", "O", "O", "O", "O", "O", "O", "O", "O", "O", "O", "O", "O", "O", "O", "O", "O", "O", "O", "O", "O", "O", "O", "O", "O", "In", "In", "In", "Al", "Al", "Al", "In", "In", "In", "Al", "Al", "Al", "Al", "Al", "Al", "Ga", "Ga", "Ga", "Ga", "Ga", "Ga", "Ga", "Ga", "Ga", "O", "O", "O", "O", "O", "O", "O", "O", "O", "O", "O", "O", "O", "O", "O", "O", "O", "O", "O", "O", "O", "O", "O", "O", "O", "O", "O", "O", "O", "O", "O", "O", "O", "O", "O", "O", "In", "In", "In", "Al", "Al", "Al", "Al", "Al", "Al", "Al", "Al", "Al", "Al", "Al", "Al", "Ga", "Ga", "Ga", "Al", "Al", "Al", "Al", "Al", "Al"], "cell": [[14.736743, 0.0, 0.0], [0.0, 3.039, 0.0], [5.902834, 0.0, 28.111422]], "positions": [[3.113455, -0.0, 1.086338], [6.528259, 0.0, 5.900507], [9.958634, -0.0, 10.683085], [10.74164, 1.5195, 0.958235], [14.339629, 1.5195, 5.788957], [3.044941, 1.5195, 10.581629], [13.14802, 0.0, 0.979881], [1.919995, 0.0, 5.722998], [5.347207, -0.0, 10.515445], [5.789538, 1.5195, 1.246888], [9.062237, 1.5195, 6.086692], [12.472003, 1.5195, 10.874255], [8.381776, -0.0, 1.288373], [11.574657, 0.0, 6.149103], [15.000805, -0.0, 10.930627], [0.761701, 1.5195, 1.310404], [4.218777, 1.5195, 6.10427], [7.652051, 1.5195, 10.892437], [10.062581, 0.0, 3.477311], [13.464987, 0.0, 8.220718], [16.918327, -0.0, 12.984825], [2.606417, 1.5195, 3.527221], [6.049727, 1.5195, 8.332665], [9.491528, 1.5195, 13.102688], [5.0045, -0.0, 3.910426], [8.450424, 0.0, 8.714179], [11.875718, -0.0, 13.48307], [12.521777, 1.5195, 3.493157], [15.970546, 1.5195, 8.320511], [4.702162, 1.5195, 13.134082], [15.063567, 0.0, 3.653657], [3.76893, 0.0, 8.448156], [7.221993, -0.0, 13.213229], [7.331422, 1.5195, 3.7413], [10.729421, 1.5195, 8.601126], [14.125553, 1.5195, 13.350376], [5.044641, 0.0, 0.03847], [8.419286, 0.0, 4.825905], [11.851542, -0.0, 9.601012], [18.355334, 1.5195, 28.158771], [1.271403, 1.5195, 4.760947], [4.700244, 1.5195, 9.542808], [13.189261, -0.0, 4.733618], [16.644924, 0.0, 9.552042], [5.409574, 0.0, 14.360008], [5.607722, 1.5195, 4.856161], [9.045256, 1.5195, 9.682161], [12.473694, 1.5195, 14.435702], [14.743173, 0.0, 1.850012], [3.46918, 0.0, 6.638758], [6.897893, -0.0, 11.407383], [7.488519, 1.5195, 1.877661], [10.730109, 1.5195, 6.76327], [14.147294, 1.5195, 11.513489], [3.428634, -0.0, 2.945167], [6.875272, 0.0, 7.752522], [10.311359, -0.0, 12.516971], [10.8509, 1.5195, 2.800936], [14.318419, 1.5195, 7.627344], [3.057682, 1.5195, 12.419354], [13.38645, 0.0, 15.478152], [16.842021, 0.0, 20.034397], [5.556369, 0.0, 24.620623], [6.550846, 1.5195, 15.404613], [9.809696, 1.5195, 19.946411], [13.253428, 1.5195, 24.527176], [8.772257, -0.0, 15.269205], [12.125815, 0.0, 19.914495], [15.579835, 0.0, 24.491935], [15.937047, 1.5195, 15.545467], [4.805158, 1.5195, 20.089043], [8.264754, 1.5195, 24.675837], [3.74626, 0.0, 15.665077], [7.42582, 0.0, 20.183359], [10.8688, 0.0, 24.755628], [11.072024, 1.5195, 15.641311], [14.485169, 1.5195, 20.212345], [17.932739, 1.5195, 24.791518], [5.790792, -0.0, 17.628398], [9.248229, 0.0, 22.244846], [12.666739, 0.0, 26.836198], [12.856686, 1.5195, 17.768729], [16.290515, 1.5195, 22.331951], [19.741317, 1.5195, 26.924155], [15.212148, 0.0, 18.07724], [18.644117, 0.0, 22.63859], [7.366189, 0.0, 27.246252], [8.148237, 1.5195, 18.042487], [11.576511, 1.5195, 22.593511], [14.986514, 1.5195, 27.175711], [10.465779, -0.0, 17.942272], [13.902537, 0.0, 22.516388], [17.336657, 0.0, 27.115118], [17.571802, 1.5195, 17.993721], [6.31098, 1.5195, 22.508051], [9.794028, 1.5195, 27.121636], [15.258892, -0.0, 14.335007], [4.028935, 0.0, 18.931544], [7.475167, 0.0, 23.527017], [8.135566, 1.5195, 14.2978], [11.44158, 1.5195, 18.960255], [14.891733, 1.5195, 23.549592], [8.861016, 0.0, 18.962041], [12.285212, 0.0, 23.514381], [15.687682, 0.0, 28.089986], [15.899107, 1.5195, 19.015961], [19.343457, 1.5195, 23.554072], [2.157909, 1.5195, 0.062541], [10.308108, -0.0, 16.131425], [13.716284, 0.0, 20.71183], [17.169071, 0.0, 25.310569], [17.603597, 1.5195, 16.166579], [6.507319, 1.5195, 20.658644], [9.964654, 1.5195, 25.272492], [13.635386, 0.0, 17.263556], [17.065243, 0.0, 21.824442], [5.783113, 0.0, 26.426144], [6.618362, 1.5195, 17.189814], [10.025177, 1.5195, 21.738496], [13.438831, 1.5195, 26.325333]]}}, "run_times": ["r²SCAN relaxation of a strained layer in the DFT code, 2 runs (20 atoms): 34 to 40 s each on 16 vCPUs (AMD EPYC).", "r²SCAN bands and permittivity of a strained layer in the DFT code, 2 runs (20 atoms): 42 to 53 s each on 16 vCPUs (AMD EPYC).", "r²SCAN, HSE06, dielectric-dependent hybrid and spin–orbit levels of a strained layer in the DFT code, 2 runs (20 atoms): 83 to 96 s each on 16 vCPUs (AMD EPYC).", "r²SCAN relaxation of the superlattice (120 atoms): 49 s on 16 vCPUs (AMD EPYC)."]}